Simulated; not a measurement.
{"formula": "La2Pd4AgAs3", "space_group": "P-4m2", "property": "optical response and colour of a metal", "method": {"name": "r²SCAN", "program": "dft", "known_error": "In our tests on 21 metals, its reflectance near 633 nm missed the measured one by 4 percentage points in the median, but by 19 to 28 in copper, TiN and AuAl₂, and in an earlier test by 38 in VN."}, "notes": ["The spectrum is that of independent particles, without local fields or spin–orbit coupling. The free electrons' damping isn't calculated, but taken as 0.1 eV. The transitions between bands are smeared by 0.1 eV, and their lifetimes, which would smooth peaks and dips, are left out.", "A reflectance is a flat surface's at normal incidence, and the colour is that of its mirror reflection in daylight. They and ε are means over polarisations. The film is free-standing and has that mean ε, and the sunlight is AM1.5G. The sphere is far smaller than the wavelength, and a value for a range is a mean over photon energy.", "r²SCAN misplaces the f levels of La, so the transitions from or to them are unreliable.", "The lowest plasmon is taken as the first energy at which ε₁ rises through zero with an ε₂ under 2, or under 5 if that zero is sharp. The strongest peak of energy loss can lie far higher. Over 8 eV ε₁ often grazes zero, so the plasmon can be many eV wide, and another zero could have counted. Its energy hasn't been tested against measurement."], "structure": {"cell": {"a": 4.38, "c": 10.356}, "sites": [["La", "2g", 0, 0.5, 0.2406], ["Pd", "1a", 0, 0, 0], ["Pd", "1b", 0.5, 0.5, 0], ["Pd", "2g", 0, 0.5, 0.6351], ["Ag", "1c", 0.5, 0.5, 0.5], ["As", "1d", 0, 0, 0.5], ["As", "2g", 0, 0.5, 0.8693]], "relaxed_in": "r²SCAN", "starting_structure": "a calculated one from the Alexandria database"}, "values": {"unscreened_plasma_energy_of_free_electrons_eV": 3.43, "least_unscreened_plasma_energy_over_polarisations_eV": 2.3, "polarisation_of_plasmon_and_onset": "across c", "lowest_plasmon_eV": 12.86, "interband_onset_eV": null, "reflectance_percent": {"450 nm": 45, "550 nm": 43, "633 nm": 43, "650 nm": 44}, "permittivity_at_633_nm": {"ε1": 3.2, "ε2": 12}, "interband_ε2": {"0.5 eV": 62, "0.75 eV": 27, "1 eV": 22, "1.25 eV": 17, "1.5 eV": 17, "2 eV": 12, "3 eV": 12, "5 eV": 7.8}, "colour_CIELAB": {"L*": 72, "a*": 2, "b*": -2, "C*": 2}, "sunlight_absorbed_by_an_opaque_piece_percent": 50, "daylight_through_a_10_nm_film_percent": 33, "width_of_hyperbolic_range_eV": 0.0, "absorption_of_a_small_sphere_in_water_um2_per_um3": {"400 to 700 nm": 17, "700 to 1350 nm": 7.4}, "mean_interband_ε2_from_800_to_2500_nm": 25}, "ground_state": {"method": "r²SCAN", "program": "dft", "energy_above_hull_meV_per_atom": 73, "magnetic_order": "none"}, "notes_on_the_results": {"notes": ["The free electrons' plasma energy is 3.43 eV (3.9 across c and 2.3 along c). The plasmon is given for light polarised across c, where the crystal conducts best. That polarisation's ε₁ first rises through zero at 1.20 eV, but with an ε₂ of 15 that is too damped to count as a plasmon. The lowest zero that is sharp, or has little loss, is the plasmon at 12.86 eV.", "Up to 8 eV, the mean ε₂ of the transitions between bands has a local peak of 62 at 0.4 eV. For light polarised across c, the ε₂ of the transitions between bands is already over 1 at 0.3 eV, the lowest energy that is looked at, so no onset is given. A clear window, in which it stays under 1 just above the plasmon, is looked for only where the plasmon lies under 5 eV.", "At 633 nm, by axis, ε is 6.0 + 13i across c and −2.2 + 12i along c. Depending on the polarisation, it reflects 41% across c and 49% along c, a contrast of 9 points by the unrounded values.", "The absorption of a small sphere of it in water has no strong, clear peak between 0.5 and 5 eV, but rises to 54 μm² per μm³ by 5 eV. The sphere's plasmon needs ε₁ near −3.5 and a small ε₂.", "From 1.37 eV to 2.16 eV, ε₁ is negative for one polarisation and positive for another, and that is the widest of several such stretches. But to count as hyperbolic it has to be larger in size than ε₂ in both, and no such range is 0.05 eV wide. Within that stretch it comes nearest at 1.63 eV, where ε is 5.5 + 16i across c and −6.8 + 20i along c."]}, "run_times": {"this_property": ["r²SCAN single point with independent-particle optics (10 atoms, 294 k-points, 147-point k-mesh for the optics, 183 bands, k·p interpolation between the k-points): 2.8 min on 4 vCPUs (Intel Xeon)."]}}